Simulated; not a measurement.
{"reaction": "Si(NH2)3(NMe2) → Si(NH2)3 + NMe2", "what": "Loss of NMe2 from triamino(dimethylamino)silane as a radical, in the gas", "ligands": {"NH2": "amido", "NMe2": "dimethylamido"}, "about": "Each species is calculated as one uncharged molecule in vacuum, in its lowest form found, whatever its form in a real solid, liquid or vapour. Molecules are chosen to fill series, and some have never been made.", "series": ["Loss of NMe2 from M(NH2)3(NMe2) as a radical, in the gas", "Loss of X from Si(NH2)3X as a radical, in the gas", "Loss of NMe2 from Si(NMe2)Z3 as a radical, in the gas", "Loss of NMe2 from Si(NMe2)ₙ(NH2)₄₋ₙ as a radical, in the gas"], "method": {"program": "The DFT code, in Gaussian basis sets, with all electrons and scalar relativity (X2C).", "structures": "Shapes, conformers and spins were searched with the learned potential OrbMol-v2. The lowest few of each spin were then relaxed in PBE0-D3(BJ), which also gave the harmonic vibrations. That used x2c-TZVPPall on C and H, and the energies' basis on other atoms.", "energies": "Single points on those structures, each with a search for lower electronic states, in x2c-TZVPPall (quadruple zeta from K on) with added diffuse functions, and with no counterpoise correction. Open shells are unrestricted, and so is a singlet where that lowers it. Each species has the spin that is lowest in ωB97M-V, which is the main method. ωB97M(2) is a double hybrid.", "CCSD(T)": "On restricted Hartree–Fock orbitals, in x2c-TZVPPall, plus MP2's change on going to x2c-QZVPPall with added diffuse functions. Hf to Hg instead have cc-pwCVTZ-PP and cc-pwCVQZ-PP, with core potentials. The valence is correlated, with any shells just under it, and the rest is frozen. It isn't extrapolated to a complete basis.", "thermal_terms": "An ideal gas at 1 bar, of rigid rotors with PBE0-D3(BJ)'s unscaled harmonic vibrations. The entropy of modes under about 100 cm⁻¹ is damped by Grimme's formula. Only one conformer counts, so entropies and free energies of floppy molecules are rough. All the methods share these terms, and the spin–orbit shift.", "charges_and_bond_orders": "Intrinsic charges and spin populations come from the DFT code's own form of intrinsic atomic orbitals, and bond orders are Wiberg–Mayer indices in similar orbitals.", "spin_orbit_coupling": "Only degenerate radicals' first-order lowering is counted, from their PBE0 orbitals, or for a free atom from the DFT code's built-in PBE atom."}, "check_against_measurements": "This reaction counts as unchecked, as the check had too few cases like it. On 36 measured main-group bond enthalpies (nearly all to H, halogens or alkyls, and none of them to Ga or In), ωB97M-V is off by a mean of 10 kJ/mol (3.1%), and passes the marks that were set beforehand.", "check_of_the_search": "Of 139 random reactions that were searched again, with 2.5 times the effort and other random starts, 0 of 263 species and 2 of 32 saddles came out over 4 kJ/mol lower. The largest fall in a barrier was 41 kJ/mol (13%). The reaction enthalpies moved by a mean of 0.1 kJ/mol (0.04%). That leaves out 1 whose repeat hadn't ended.", "products_less_reactants": {"enthalpy_at_298_K_kJ_per_mol": {"ωB97M-V": 421.5, "PBE0-D3(BJ)": 392.6, "r²SCAN-D4": 377.6, "ωB97M(2)": 424.1, "CCSD(T)": 421.4}, "agreement": "The 5 values agree on its sign. They span 46 kJ/mol, or 11% of ωB97M-V's.", "its_parts_kJ_per_mol": {"ωB97M-V electronic energy": 437.4, "spin–orbit shift": 0.0, "PBE0-D3(BJ) zero-point energy": -20.7, "heating to 298 K": 4.8}, "PBE0-D3(BJ)_entropy_at_298_K_J_per_mol_K": 206, "ωB97M-V_Gibbs_energy_at_1_bar_kJ_per_mol": {"298 K": 360, "500 K": 318, "700 K": 277}, "D3(BJ)_dispersion's_part_of_PBE0's_value_kJ_per_mol": 14.2}, "the_broken_bond_in_PBE0-D3(BJ)": {"ligand": "NMe2", "distances_Å": {"Si–N": 1.72}, "bond_order": 0.82, "relaxed_force_constant_N_per_m": 413, "ligand's_intrinsic_charge_e": -0.38, "ligand's_Bader_charge_e": -0.79, "electronic_energy_to_part_the_unrelaxed_fragments_kJ_per_mol": 413, "their_relaxation_afterwards_kJ_per_mol": {"the rest": -5, "the ligand": -1}}, "ceilings_on_the_rate": {"method": "A rough ceiling, as no path was searched: the equilibrium constant, times the rate at which the two products would rejoin if every collision of hard spheres 5 Å across did so, and at most kT/h. A barrier to rejoining, a change of spin or the need to line up makes the real rate lower, perhaps by powers of ten. It's the forward rate alone, in the high-pressure limit, so a small molecule at a reactor's pressure can be far slower, and a surface far faster. The rates aren't checked against measurements, and an error of 10 kJ/mol changes one 8-fold at 300 °C. The methods share their entropies, whose error can be tenfold too, and isn't in the spread.", "200 °C": {"log10_of_the_rate_per_s": {"ωB97M-V": -25.9, "PBE0-D3(BJ)": -22.7, "r²SCAN-D4": -21.1, "ωB97M(2)": -26.2, "CCSD(T)": -25.9}, "spread_across_methods_in_powers_of_ten": 5.1, "in_ωB97M-V": {"set_by": "the products' parting", "ΔH_kJ_per_mol": 421, "log10_of_the_prefactor_of_exp(−ΔH/RT)_per_s": 20.6}}, "300 °C": {"log10_of_the_rate_per_s": {"ωB97M-V": -17.8, "PBE0-D3(BJ)": -15.2, "r²SCAN-D4": -13.8, "ωB97M(2)": -18.1, "CCSD(T)": -17.8}, "spread_across_methods_in_powers_of_ten": 4.2, "in_ωB97M-V": {"set_by": "the products' parting", "ΔH_kJ_per_mol": 420, "log10_of_the_prefactor_of_exp(−ΔH/RT)_per_s": 20.5}}, "400 °C": {"log10_of_the_rate_per_s": {"ωB97M-V": -12.2, "PBE0-D3(BJ)": -9.9, "r²SCAN-D4": -8.8, "ωB97M(2)": -12.4, "CCSD(T)": -12.2}, "spread_across_methods_in_powers_of_ten": 3.6, "in_ωB97M-V": {"set_by": "the products' parting", "ΔH_kJ_per_mol": 419, "log10_of_the_prefactor_of_exp(−ΔH/RT)_per_s": 20.4}}}, "species": [{"species": "Si(NH2)3(NMe2)", "name": "triamino(dimethylamino)silane", "formula": "C2H12N4Si", "spin": "singlet", "starts_relaxed": {"by the learned potential": 32, "by DFT, until clearly higher": 2}, "in_PBE0-D3(BJ)": {"bonds_to_the_centre": [{"ligand": "NH2", "count": 3, "distances_Å": {"Si–N": 1.721}, "bond_order": 0.83, "relaxed_force_constant_N_per_m": 387, "ligand's_intrinsic_charge_e": -0.39}, {"ligand": "NMe2", "count": 1, "distances_Å": {"Si–N": 1.72}, "bond_order": 0.82, "relaxed_force_constant_N_per_m": 413, "ligand's_intrinsic_charge_e": -0.38}], "angles_degrees": {"N–Si–N": [102, 104, 122, 123]}, "centre's_charge_e": {"intrinsic": 1.53, "Bader": 3.16}, "dipole_moment_D": 0.6, "highest_filled_level_eV": -5.98, "orbital_gap_eV": 5.68, "zero_point_energy_kJ_per_mol": 428.6, "entropy_at_298_K_J_per_mol_K": 406, "strongest_harmonic_infrared_bands_[cm⁻¹,km/mol]": [[422, 259], [927, 350], [1035, 173], [1575, 213], [2975, 206]], "atoms_Å": "Si 0.000 0.000 0.000; N 1.522 -0.747 0.293; H 1.679 -1.221 1.166; H 1.995 -1.217 -0.461; N -0.297 0.827 1.478; H -1.167 1.313 1.616; H 0.465 1.325 1.908; N 0.274 0.832 -1.480; H -0.482 1.319 -1.930; H 1.141 1.330 -1.595; C -1.732 -1.510 -1.555; N -1.436 -0.905 -0.279; C -2.185 -1.515 0.793; H -1.124 -1.067 -2.342; H -2.789 -1.372 -1.817; H -1.541 -2.594 -1.547; H -2.004 -2.598 0.853; H -3.264 -1.377 0.644; H -1.914 -1.075 1.751"}}, {"species": "Si(NH2)3", "name": "triamidosilicon", "formula": "H6N3Si", "spin": "doublet", "⟨S²⟩_in_ωB97M-V": 0.752, "starts_relaxed": {"by the learned potential": 32, "by DFT, until clearly higher": 2}, "in_PBE0-D3(BJ)": {"bonds_to_the_centre": [{"ligand": "NH2", "count": 3, "distances_Å": {"Si–N": 1.725}, "bond_order": 0.93, "relaxed_force_constant_N_per_m": 342, "ligand's_intrinsic_charge_e": -0.36}], "angles_degrees": {"N–Si–N": [108]}, "centre's_charge_e": {"intrinsic": 1.09, "Bader": 2.32}, "centre's_intrinsic_spin_population": 0.69, "dipole_moment_D": 0.24, "highest_filled_level_eV": -4.7, "orbital_gap_eV": 3.39, "zero_point_energy_kJ_per_mol": 205.2, "entropy_at_298_K_J_per_mol_K": 333, "strongest_harmonic_infrared_bands_[cm⁻¹,km/mol]": [[404, 176], [425, 224], [890, 250], [1565, 184], [3700, 84]], "atoms_Å": "Si 0.000 0.000 0.000; N -0.754 -1.072 -1.121; H -0.987 -2.013 -0.850; H -1.450 -0.688 -1.741; N -0.451 1.611 -0.423; H -1.261 2.040 -0.007; H 0.289 2.282 -0.558; N 1.708 -0.140 -0.199; H 2.328 0.040 0.574; H 2.051 -0.896 -0.772"}}, {"species": "NMe2", "name": "dimethylaminyl radical", "formula": "C2H6N", "smiles": "C[N]C", "spin": "doublet", "⟨S²⟩_in_ωB97M-V": 0.754}], "run_times": ["search over shapes, conformers and spins, with the learned potential OrbMol-v2, 3 runs (9 to 19 atoms): 11 to 81 s each on 4 vCPUs (AMD EPYC).", "PBE0-D3(BJ) relaxations and vibrations, in the DFT code (19 atoms): 150 s on 8 vCPUs (AMD EPYC).", "single points in four functionals, with PBE0's charges and bond orders, in the DFT code (19 atoms): 86 s on 8 vCPUs (AMD EPYC).", "PBE0-D3(BJ) relaxations and vibrations, in the DFT code, 2 runs (9 to 10 atoms): 16 to 93 s each on 4 vCPUs (AMD EPYC).", "single points in four functionals, with PBE0's charges and bond orders, in the DFT code, 2 runs (9 to 10 atoms): 31 to 52 s each on 4 vCPUs (AMD EPYC).", "CCSD(T) in a triple-zeta basis, and MP2 in a quadruple-zeta one, in the DFT code (19 atoms): 224 s on 16 vCPUs (AMD EPYC).", "CCSD(T) in a triple-zeta basis, and MP2 in a quadruple-zeta one, in the DFT code, 2 runs (9 to 10 atoms): 28 to 70 s each on 8 vCPUs (AMD EPYC).", "PBE0-D3(BJ) single points of the two unrelaxed fragments, in the DFT code (10 atoms): 6 s on 4 vCPUs (AMD EPYC)."]}